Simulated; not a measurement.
{"material": "amorphous Ni₆₃Si₂₈Cu₉", "nominal_atomic_percent": {"Cu": 9.0, "Ni": 63.0, "Si": 28.0}, "how_its_cells_were_made": "The learned potential PET-MAD-S 1.6 cooled 6 melts of about 100 atoms (starting temperature 1700 to 1900 K) at 18 to 62 K/ps, with its pressure corrected to DFT's, to 45% of their starting temperature, and then to 300 K in a few ps. VASP, in r²SCAN at one k-point, without spin, then relaxed each glass's atoms and volume at 0 K. So fast a quench leaves more disorder than a real glass has, and the composition may really crystallise or unmix.", "cell": "Number 3 of 6. One cell's values scatter about the glass's.", "atoms_in_the_cell": {"Cu": 8, "Ni": 62, "Si": 28}, "structure": {"method": "A learned potential's quench, relaxed in r²SCAN by VASP.", "cubic_cell_side_angstrom": 10.25, "positions_angstrom": {"Cu": [[5.18, 8.95, 1.2], [7.46, 4.01, 4.8], [6.16, 7.05, 10.1], [3.76, 0.8, 1.81], [3.62, 6.89, 7.05], [6.83, 1.3, 5.21], [5.19, 3.19, 5.06], [8.25, 6.7, 8.99]], "Ni": [[9.04, 2.35, 5.64], [2.37, 9.91, 8.64], [7.52, 8.29, 1.49], [9.19, 2.61, 1.08], [9.64, 5.11, 5.31], [3.21, 2.64, 3.82], [1.06, 2.03, 5.13], [2.27, 5.06, 8.21], [2.31, 0.38, 3.8], [5.95, 9.33, 5.69], [4.84, 0.39, 9.72], [7.08, 3.77, 2.36], [8.89, 9.96, 5.28], [4.29, 1.0, 5.46], [1.38, 7.12, 1.71], [8.57, 9.2, 9.57], [2.13, 7.34, 9.25], [3.58, 5.17, 5.27], [9.5, 8.25, 3.24], [7.79, 6.25, 6.41], [9.43, 3.63, 3.4], [10.08, 0.76, 3.47], [1.41, 4.4, 4.32], [3.88, 6.83, 1.07], [5.44, 7.05, 5.4], [5.38, 4.82, 0.65], [1.64, 7.18, 4.23], [5.9, 7.89, 3.28], [6.6, 4.87, 8.54], [5.54, 5.29, 3.67], [0.7, 3.72, 6.82], [6.89, 2.91, 7.01], [1.16, 1.07, 1.22], [1.56, 8.12, 6.83], [3.67, 3.61, 9.56], [3.19, 8.7, 2.63], [3.59, 1.67, 7.83], [2.96, 5.13, 2.67], [2.16, 0.26, 6.29], [0.3, 6.01, 9.95], [7.99, 6.18, 3.72], [1.09, 3.18, 9.61], [6.03, 7.21, 7.68], [9.76, 7.52, 5.61], [5.88, 0.71, 7.5], [8.05, 8.62, 7.21], [2.73, 3.03, 1.39], [0.71, 9.18, 0.02], [8.99, 0.04, 1.47], [4.33, 8.28, 9.03], [5.73, 1.68, 3.14], [7.42, 1.33, 9.52], [8.68, 5.46, 1.3], [0.65, 4.46, 1.6], [9.11, 4.28, 9.35], [10.13, 5.93, 7.59], [5.49, 2.35, 0.76], [3.48, 8.7, 5.13], [7.29, 9.92, 3.36], [4.42, 4.04, 7.38], [9.37, 2.25, 8.1], [10.2, 10.11, 7.6]], "Si": [[3.87, 6.87, 3.68], [1.02, 9.34, 2.34], [10.2, 5.94, 3.18], [6.71, 0.41, 1.24], [0.8, 9.33, 4.98], [5.53, 2.59, 8.77], [4.09, 9.51, 7.15], [7.32, 3.6, 0.13], [9.52, 7.64, 0.89], [6.46, 9.17, 8.83], [7.63, 8.07, 4.89], [9.85, 0.95, 9.82], [10.2, 7.99, 8.42], [1.11, 2.57, 2.89], [4.7, 3.59, 2.49], [4.37, 5.91, 9.05], [8.64, 4.25, 7.14], [5.9, 5.1, 6.22], [2.95, 8.98, 0.42], [2.89, 3.03, 6.04], [8.08, 0.69, 7.16], [2.37, 5.24, 0.36], [1.28, 1.74, 7.73], [8.09, 1.82, 3.2], [4.84, 9.93, 3.7], [2.79, 1.53, 9.96], [6.6, 6.22, 1.92], [1.54, 5.88, 6.12]]}}, "density": {"method": "The volume that VASP's r²SCAN gave after the learned potential's quench.", "known_error": "Against 31 measured amorphous metals it was 3% high on average, and its root-mean-square error in a change was 9%.", "g_per_cm3": 7.61}, "resistivity": {"method": "Calculated by the Kubo–Greenwood formula, in r²SCAN without spin, by our plane-wave PAW DFT code, at 500 eV on a shifted 3×3×3 mesh. The formula's delta function is broadened to a half-width of 0.1 eV at 1/e of its height. The conductivity is averaged over the axes. The structure is VASP's relaxed one, with no thermal motion, so the temperature enters only by the Fermi function. Spin–orbit coupling, localisation beyond the cell, and a real sample's impurities, voids and surfaces are left out.", "known_error": "It narrowly missed our bar on 93 measured amorphous metals with under 40% of Mn, Fe and Co. It was about 10% low on average, and the root-mean-square error of the logarithm was 26% (32% among films), against 53% for one constant. By a split made afterwards, the 71 that are based on transition metals give 21% against 28%, with 83% of clearly different pairs in the right order, where our bar is 85%. All ten that measure over 300 µΩ cm came out at 0.4 to 0.7 of that. Only one of the 93 held nitrogen, and none was a boride or phosphide of an early transition metal.", "at_300_k_microohm_cm": 123.0, "at_other_broadenings_microohm_cm": {"0.05 eV": 120.0, "0.2 eV": 126.0, "0.4 eV": 141.0}, "notes_on_the_results": {"cautions": ["Among the checked alloys that were calculated at 100 to 200 µΩ cm, one constant did as well as this method (22%), so a small difference from another such alloy may not be real."]}}, "density_of_states": {"method": "Our sums over the same levels, in r²SCAN without spin, by our plane-wave PAW DFT code, each broadened by exp(−x²/s²) with s = 0.15 eV, and counting both spins.", "known_error": "It wasn't checked against measurements. A measured Sommerfeld coefficient is larger than the bare one, by the electrons' coupling to vibrations and spins.", "at_the_fermi_level_per_ev_and_atom": 0.51}, "run_times": ["r²SCAN ground state and Kubo–Greenwood sums in our DFT code (98 atoms): 199 s on 16 vCPUs (AMD EPYC)."]}